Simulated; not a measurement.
{"formula": "Sc6WO12", "space_group": "R-3", "property": "elastic stiffness", "method": {"name": "r²SCAN, from the stresses under strains of about 1% with the atoms relaxed, at 0 K", "program": "dft", "known_error": "In our tests of r²SCAN on semiconductors and insulators without moments, the bulk modulus was typically 6% from the measured one (167 crystals), and the shear modulus 4%, mostly too high (57)."}, "notes": ["The constants are the independent ones, in Voigt's notation, with x along a and y in the plane of a and b.", "The first three moduli are a polycrystal's, as Hill's means of Reuss's and Voigt's bounds, and they give the sound speeds and the Debye temperature. The hydrostatic bulk modulus is a single crystal's, in the limit of zero pressure. The minimum conductivity is Cahill's estimate of what vibrations alone would carry in the same solid fully disordered, at high temperature, and isn't the crystal's.", "An elastically stable crystal can still have unstable vibrations.", "The values leave out spin–orbit coupling.", "The remaining notes are on the crystal's structure and ground state.", "In a wide-gap oxide of Ti, V, Nb, Ta, Mo or W, the gap in r²SCAN is typically 0 to 15% below the measured edge of absorption, by our tests."], "structure": {"cell": {"a": 9.242, "c": 8.728}, "sites": [["Sc", "18f", 0.0331, 0.2498, 0.639], ["W", "3a", 0, 0, 0], ["O", "18f", 0.0243, 0.1847, 0.8796], ["O", "18f", 0.0242, 0.2169, 0.3945]], "relaxed_in": "r²SCAN", "starting_structure": "a calculated one from the Materials Cloud three-dimensional crystals database, as copied in the data set Massive Atomic Diversity"}, "values": {"bulk_modulus_GPa": 181, "shear_modulus_GPa": 83.4, "young_modulus_GPa": 217, "poisson_ratio": 0.3, "elastically_stable": true, "elastic_constants_GPa": {"C11": 277, "C12": 138, "C13": 118, "C33": 326, "C44": 100, "C14": -19.6, "C15": 14.3}, "density_g_per_cm3": 4.98, "hydrostatic_bulk_modulus_GPa": 181, "bulk_modulus_bounds_GPa": [181, 181], "shear_modulus_bounds_GPa": [79.1, 87.8], "universal_anisotropy_index": 0.56, "bulk_over_shear_modulus": 2.17, "young_moduli_along_x_y_z_GPa": [184, 184, 259], "linear_compressibilities_along_x_y_z_per_TPa": [1.94, 1.94, 1.66], "longitudinal_sound_speed_km_per_s": 7.66, "transverse_sound_speed_km_per_s": 4.09, "mean_sound_speed_km_per_s": 4.57, "debye_temperature_K": 606, "minimum_lattice_thermal_conductivity_W_per_m_K": 1.7}, "ground_state": {"method": "r²SCAN", "program": "dft", "energy_above_hull_meV_per_atom": 0, "magnetic_order": "none"}, "run_times": {"this_property": ["r²SCAN relaxation in a fixed cell for the elastic constants, 5 runs (19 atoms, 100 k-points): from 4 s (1 step) to 55 s (6 steps) on 16 vCPUs (AMD EPYC), summing to 2.8 min."]}}